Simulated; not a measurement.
{"formula": "NbTe2", "space_group": "P6_3/mmc", "property": "electric field gradients and quadrupole couplings", "method": {"name": "r²SCAN+rVV10", "program": "dft", "known_error": "In our tests on 74 crystals, none a known magnet or with a U, 83 quadrupole couplings lay typically 10% from the measured ones, but small ones can be far off, and in four salts with nearly degenerate d orbitals Fe's Mössbauer splittings were mostly 1.6 to 3 times too large."}, "notes": ["The gradients are for atoms at rest. Vzz is the tensor's principal value of largest size. A coupling is the size of eQVzz/h, for the isotope's tabulated quadrupole moment Q (Stone, IAEA, INDC(NDS)-0833, 2021).", "Spin–orbit coupling is left out, which can move the gradients at and beside Te. In our tests it moved some heavy elements' by next to nothing, and Bi's in Bi₂Se₃ by over half.", "The gradients are those of the magnetic state, whose order, uneven filling of the orbitals or slight distortion can give a site a gradient or an asymmetry that the structure's symmetry forbids. Where it makes a site's atoms differ, the largest is given. An NQR line leaves out the hyperfine field of that order, which would split it.", "The remaining notes are on the crystal's structure and ground state.", "r²SCAN+rVV10 can give a metal moments that are too large, or that the real one lacks, and can choose the wrong order."], "caution": "Some of these results are doubtful; see the notes after them.", "values": {"sites": {"Nb": {"Vzz_1e21_V_per_m2": -7.58, "asymmetry": 0.0, "Vzz_axis": "along c", "isotope": "93Nb", "quadrupole_coupling_size_MHz": 58.7, "highest_NQR_line_MHz": 9.78}, "Te": {"Vzz_1e21_V_per_m2": -9.62, "asymmetry": 0.0}}}, "structure": {"cell": {"a": 3.712, "c": 13.801}, "sites": [["Nb", "2b", 0, 0, 0.25], ["Te", "4f", "1/3", "2/3", 0.1185]], "relaxed_in": "r²SCAN+rVV10", "starting_structure": "a guess, made by putting other elements into a known structure and scaling its cell"}, "ground_state": {"method": "r²SCAN+rVV10", "program": "dft", "energy_above_hull_meV_per_atom": 0, "magnetic_order": "antiferromagnetic", "kind_of_order_is_decided_in_this_method": false}, "notes_on_the_results": {"notes": ["By Löwdin's projections, Nb's d orbitals hold 4.29 electrons, and dxy + dx²−y² − (dxz + dyz)/2 − dz² is −0.09, with z along the axis of Vzz. These counts move charge from anions to cations, so they compare only between sites with like neighbours, and to about 0.03 electron. A positive imbalance makes Vzz more positive, but uneven p orbitals, which aren't counted, often outweigh it.", "At Te, a coarser mesh of k-points may change the gradient by up to a quarter, or by 0.04 × 10²¹ V/m² where it is small.", "The remaining notes are on the crystal's structure and ground state.", "The magnetic order is undecided, since the lowest states are too close to rank with confidence."]}, "run_times": {"this_property": ["r²SCAN+rVV10 single point with electric field gradients, 2 runs (6 atoms, spin-polarised): 40 s (1,445 k-points) and 79 s (2,904 k-points) on 16 vCPUs (AMD EPYC).", "r²SCAN+rVV10 single point (6 atoms, 676 k-points, spin-polarised): 2.0 min on 4 vCPUs (AMD EPYC).", "Together these used 40 vCPU-minutes."]}}